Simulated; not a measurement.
{"material": "ScAl₃ on O-terminated diamond(001)", "family": "contacts to diamond", "design": {"semiconductor": "diamond", "face": "(001)", "contact": "ScAl3", "termination": "O"}, "name": "ScAl₃ on O-terminated diamond(001)", "semiconductor": "diamond", "semiconductor_face": "(001)", "contact": "ScAl3", "contact_structure": "Cu₃Au type", "contact_space_group": "Pm-3m", "spin": "none, so any magnetic order is left out", "terminating_element": "O", "segregated_element": null, "method": "Periodic cells of alternating semiconductor and contact, each with two interfaces and its own orientation of the contact, which takes the strain. The learned potential PET-MAD chose each cell's endings and arrangement. Our DFT code then relaxed all but the semiconductor's middle in r²SCAN (PAW, 480 eV). A barrier joins r²SCAN's Fermi level to the bulk's HSE06 band edges through the electrostatic potential in that middle, with spin–orbit coupling in the valence edge. It and the interface energy are means of the cell's two interfaces. The interface energy is against the bulk semiconductor and the strained contact, whose strain energy is the learned potential's, at the chemical potentials given, which are in the middle of any range that is left free, and against the pure element for any added atoms. That with no reservoir has each cell at the potentials that favour it least, of those that the two crystals allow. A relaxation has settled once its forces are under 0.12 eV/Å and the next step promises under 0.03 eV, or once they are under 0.35 eV/Å and two steps have gained under 0.03 eV.", "check_against_measurements": {"summary": "This method failed its comparison with measurements on such contacts. Against published hole barriers of 38 contacts on bare or terminated diamond, it was 0.62 eV off (root mean square), and 0.31 eV too high on average. The difference between two contacts or terminations was 0.66 eV off, which ties with the 0.67 eV of predicting none. Compounds and interface energies are unchecked. That comparison came before terminated faces were made to keep their order, and a rerun of most of those cases was no better. The calculated gap is 5.30 eV, against a measured 5.47 (as quoted by Baumann and Nemanich, Journal of Applied Physics 83, 2072, 1998). So these values are this method's, and aren't known to be a real contact's.", "properties": {}}, "notes": ["with one cell, the barrier is that of the arrangement found, and another search could give a different one", "the interface energy includes the added atoms' binding, against their own gas or crystal, so it can be negative", "every interface is clean and at 0 K; the search lets the outer 3 to 4 Å of each crystal mix, which for a reactive metal can take up most or all of the contact, as that may be only 11 Å thick", "the search is short and can miss the lowest arrangement, and the barriers have no image lowering or band bending", "the k-mesh is shifted to leave out the zone's centre, so states at a band's very edge aren't sampled; a negative barrier means that the Fermi level lies in the band, and its size is rough", "VASP supplied the band edges' small steps from the k-mesh to the true extrema, and the spin–orbit shift", "each face has one terminating atom for each of its outer atoms, and the search favoured arrangements that keep that layer on it under the contact"], "electron_barrier_eV": 3.1, "hole_barrier_eV": 2.2, "hse06_band_gap_eV": 5.3, "interface_energy_J_per_m2": -4.46, "interface_energy_with_no_reservoir_J_per_m2": -4.05, "values_are": "means over the cells", "cells_without_a_result": 0, "barrier_standard_error_eV": 0.52, "barrier_standard_error_is": "from the 0.52 eV by which such a contact's cells usually scatter", "chemical_potentials_against_the_elements_eV": {"C": 0.0, "Sc": -0.98, "Al": -0.33}, "cells": [{"contact_face": "(100)", "contact_strains_percent": [-2.6, -2.6], "area_angstrom2": 31.7, "formula": "C100Al19O10Sc8", "electron_barrier_eV": 3.1, "hole_barrier_eV": 2.2, "interface_energy_J_per_m2": -4.46, "k_mesh": [6, 6, 1], "largest_force_eV_per_angstrom": 0.325, "relaxation_settled": true, "thickest_mixed_layer_angstrom": 0.0, "contact_atoms": 27, "contact_atoms_over_3.6_angstrom_from_the_semiconductors": 20, "structure_from_the_learned_potential": {"lattice_angstrom": [[2.518, 5.035, 0.0], [-5.035, 2.518, 0.0], [-1.165, -2.151, 34.734]], "species": ["Al", "Al", "Al", "Al", "Sc", "Al", "Sc", "O", "O", "O", "O", "O", "C", "C", "C", "C", "C", "C", "C", "C", "C", "C", "C", "C", "C", "C", "C", "C", "C", "C", "C", "C", "C", "C", "C", "C", "C", "C", "C", "C", "C", "C", "C", "C", "C", "C", "C", "C", "C", "C", "C", "C", "C", "C", "C", "C", "C", "C", "C", "C", "C", "C", "C", "C", "C", "C", "C", "C", "C", "C", "C", "C", "C", "C", "C", "C", "C", "C", "C", "C", "C", "C", "C", "C", "C", "C", "C", "C", "C", "C", "C", "C", "C", "C", "C", "C", "C", "C", "C", "C", "C", "C", "C", "C", "C", "C", "C", "C", "C", "C", "C", "C", "O", "O", "O", "O", "O", "Al", "Sc", "Sc", "Al", "Al", "Al", "Al", "Al", "Sc", "Sc", "Al", "Al", "Al", "Al", "Al", "Al", "Sc", "Sc", "Al", "Al"], "cartesian_positions_angstrom": [[-1.113, 4.129, -12.803], [-3.541, 5.482, -12.69], [-2.391, 1.624, -12.626], [0.175, 0.523, -12.576], [-2.797, 3.634, -10.508], [-2.18, 6.447, -10.353], [0.061, 3.699, -10.32], [-1.303, 5.022, -9.354], [1.396, 4.884, -9.345], [-1.292, 2.571, -9.317], [-3.779, 4.95, -9.231], [-3.739, 2.407, -9.146], [1.298, 4.563, -7.99], [-1.274, 2.964, -7.999], [-1.288, 4.634, -7.967], [1.273, 2.893, -7.926], [-3.769, 2.498, -7.886], [0.01, 4.963, -7.168], [-2.514, 7.481, -7.138], [-0.013, 2.594, -7.134], [-2.506, 2.593, -7.14], [-2.519, 5.031, -7.1], [0.026, 6.282, -6.292], [-0.019, 1.269, -6.284], [-2.472, 6.27, -6.186], [-2.56, 3.796, -6.19], [-0.003, 3.779, -6.169], [-1.256, 1.259, -5.377], [-3.797, 3.778, -5.344], [-1.232, 6.293, -5.347], [1.272, 3.773, -5.315], [-1.272, 3.786, -5.318], [-3.776, 2.518, -4.452], [-1.264, 2.517, -4.457], [1.262, 5.04, -4.456], [1.251, 2.514, -4.444], [-1.252, 5.041, -4.444], [0.0, 5.036, -3.561], [-2.518, 2.518, -3.561], [-2.518, 5.036, -3.561], [0.0, 0.0, -3.561], [0.0, 2.518, -3.561], [0.0, 6.294, -2.67], [-2.518, 3.777, -2.67], [-2.518, 6.294, -2.67], [0.0, 1.259, -2.67], [0.0, 3.777, -2.67], [1.259, 3.777, -1.78], [-1.259, 1.259, -1.78], [-1.259, 3.777, -1.78], [-1.259, 6.294, -1.78], [-3.777, 3.777, -1.78], [1.259, 5.036, -0.89], [-1.259, 2.518, -0.89], [-1.259, 5.036, -0.89], [-3.777, 2.518, -0.89], [1.259, 2.518, -0.89], [-2.518, 5.036, 0.0], [0.0, 0.0, 0.0], [0.0, 2.518, 0.0], [0.0, 5.036, 0.0], [-2.518, 2.518, 0.0], [-2.518, 6.294, 0.89], [0.0, 1.259, 0.89], [0.0, 3.777, 0.89], [-2.518, 1.259, 0.89], [-2.518, 3.777, 0.89], [-1.259, 3.777, 1.78], [-1.259, 6.294, 1.78], [-3.777, 3.777, 1.78], [1.259, 3.777, 1.78], [-1.259, 1.259, 1.78], [-1.259, 5.036, 2.67], [-3.777, 2.518, 2.67], [1.259, 2.518, 2.67], [1.259, 5.036, 2.67], [-1.259, 2.518, 2.67], [0.0, 2.518, 3.561], [0.0, 5.036, 3.561], [-2.518, 2.518, 3.561], [-2.518, 5.036, 3.561], [0.0, 0.0, 3.561], [-2.517, 6.293, 4.44], [-2.515, 1.261, 4.446], [-0.003, 3.779, 4.452], [0.003, 1.259, 4.452], [-2.518, 3.775, 4.448], [1.258, 3.766, 5.332], [-1.255, 6.288, 5.332], [-1.249, 1.258, 5.345], [-3.776, 3.768, 5.342], [-1.271, 3.769, 5.346], [1.279, 5.024, 6.207], [-1.276, 5.034, 6.207], [1.23, 2.512, 6.232], [-3.759, 2.507, 6.233], [-1.258, 2.515, 6.268], [0.008, 5.026, 7.048], [-2.592, 5.052, 7.092], [-4.982, 2.502, 7.113], [-2.502, 2.511, 7.163], [-0.012, 2.515, 7.2], [0.016, 6.21, 8.001], [-2.526, 6.29, 8.021], [-2.538, 3.846, 8.022], [0.005, 3.848, 8.043], [0.032, 1.195, 8.087], [-1.271, 5.83, 8.79], [-1.278, 4.213, 8.788], [-1.25, 0.82, 8.839], [1.261, 4.229, 8.898], [-3.736, 3.585, 8.915], [-1.372, 3.748, 10.115], [-1.283, 6.215, 10.124], [-1.361, 1.318, 10.167], [1.227, 3.936, 10.297], [-3.797, 4.07, 10.353], [-2.786, 2.558, 10.431], [-2.332, 5.177, 11.392], [-0.19, 2.653, 11.5], [0.986, 5.186, 11.708], [-2.323, 2.23, 13.41], [0.234, 0.755, 13.618], [-0.896, 4.588, 13.706], [1.497, 3.24, 13.773], [-0.401, 2.668, 15.785], [-1.578, 6.482, 15.741], [0.913, 5.185, 15.742], [-2.881, 3.961, 15.788], [-0.994, 4.572, 17.846], [0.279, 0.802, 17.848], [1.527, 3.325, 17.832], [-2.246, 2.056, 17.852], [-0.335, 2.69, 19.936], [-1.642, 6.462, 19.889], [0.886, 5.208, 19.938], [-2.863, 3.95, 20.011]]}, "structure_relaxed_in_r2scan": {"lattice_angstrom": [[2.518, 5.035, 0.0], [-5.035, 2.518, 0.0], [-1.166, -2.173, 34.583]], "species": ["Al", "Al", "Al", "Al", "Sc", "Al", "Sc", "O", "O", "O", "O", "O", "C", "C", "C", "C", "C", "C", "C", "C", "C", "C", "C", "C", "C", "C", "C", "C", "C", "C", "C", "C", "C", "C", "C", "C", "C", "C", "C", "C", "C", "C", "C", "C", "C", "C", "C", "C", "C", "C", "C", "C", "C", "C", "C", "C", "C", "C", "C", "C", "C", "C", "C", "C", "C", "C", "C", "C", "C", "C", "C", "C", "C", "C", "C", "C", "C", "C", "C", "C", "C", "C", "C", "C", "C", "C", "C", "C", "C", "C", "C", "C", "C", "C", "C", "C", "C", "C", "C", "C", "C", "C", "C", "C", "C", "C", "C", "C", "C", "C", "C", "C", "O", "O", "O", "O", "O", "Al", "Sc", "Sc", "Al", "Al", "Al", "Al", "Al", "Sc", "Sc", "Al", "Al", "Al", "Al", "Al", "Al", "Sc", "Sc", "Al", "Al"], "cartesian_positions_angstrom": [[-1.107, 4.206, -12.786], [-3.534, 5.526, -12.691], [-2.376, 1.666, -12.643], [0.182, 0.545, -12.61], [-2.804, 3.633, -10.528], [-2.164, 6.472, -10.379], [0.064, 3.668, -10.308], [-1.323, 5.008, -9.351], [1.385, 4.86, -9.346], [-1.297, 2.569, -9.3], [-3.785, 4.928, -9.211], [-3.734, 2.413, -9.201], [1.294, 4.562, -7.992], [-1.279, 2.951, -7.985], [-1.285, 4.643, -7.975], [1.27, 2.875, -7.921], [-3.773, 2.514, -7.918], [0.009, 4.968, -7.175], [-2.509, 7.487, -7.154], [-0.01, 2.597, -7.123], [-2.524, 2.584, -7.145], [-2.514, 5.028, -7.105], [0.032, 6.284, -6.299], [-0.027, 1.266, -6.288], [-2.469, 6.275, -6.202], [-2.56, 3.792, -6.195], [-0.0, 3.788, -6.172], [-1.258, 1.256, -5.372], [-3.802, 3.777, -5.343], [-1.23, 6.285, -5.354], [1.277, 3.774, -5.32], [-1.269, 3.788, -5.32], [-3.776, 2.509, -4.456], [-1.265, 2.519, -4.455], [1.265, 5.038, -4.453], [1.252, 2.518, -4.443], [-1.253, 5.039, -4.441], [0.0, 5.036, -3.561], [-2.518, 2.518, -3.561], [-2.518, 5.036, -3.561], [0.0, 0.0, -3.561], [0.0, 2.518, -3.561], [0.0, 6.294, -2.67], [-2.518, 3.777, -2.67], [-2.518, 6.294, -2.67], [0.0, 1.259, -2.67], [0.0, 3.777, -2.67], [1.259, 3.777, -1.78], [-1.259, 1.259, -1.78], [-1.259, 3.777, -1.78], [-1.259, 6.294, -1.78], [-3.777, 3.777, -1.78], [1.259, 5.036, -0.89], [-1.259, 2.518, -0.89], [-1.259, 5.036, -0.89], [-3.777, 2.518, -0.89], [1.259, 2.518, -0.89], [-2.518, 5.036, 0.0], [0.0, 0.0, 0.0], [0.0, 2.518, 0.0], [0.0, 5.036, 0.0], [-2.518, 2.518, 0.0], [-2.518, 6.294, 0.89], [0.0, 1.259, 0.89], [0.0, 3.777, 0.89], [-2.518, 1.259, 0.89], [-2.518, 3.777, 0.89], [-1.259, 3.777, 1.78], [-1.259, 6.294, 1.78], [-3.777, 3.777, 1.78], [1.259, 3.777, 1.78], [-1.259, 1.259, 1.78], [-1.259, 5.036, 2.67], [-3.777, 2.518, 2.67], [1.259, 2.518, 2.67], [1.259, 5.036, 2.67], [-1.259, 2.518, 2.67], [0.0, 2.518, 3.561], [0.0, 5.036, 3.561], [-2.518, 2.518, 3.561], [-2.518, 5.036, 3.561], [0.0, 0.0, 3.561], [-2.518, 6.293, 4.446], [-2.514, 1.261, 4.448], [-0.003, 3.777, 4.447], [0.001, 1.259, 4.452], [-2.523, 3.775, 4.457], [1.252, 3.77, 5.331], [-1.254, 6.294, 5.331], [-1.249, 1.261, 5.344], [-3.784, 3.776, 5.348], [-1.264, 3.769, 5.343], [1.28, 5.028, 6.203], [-1.273, 5.038, 6.2], [1.224, 2.52, 6.236], [-3.756, 2.51, 6.235], [-1.246, 2.514, 6.267], [0.01, 5.026, 7.036], [-2.584, 5.052, 7.08], [-4.988, 2.5, 7.108], [-2.495, 2.512, 7.152], [-0.009, 2.514, 7.205], [0.012, 6.214, 7.987], [-2.529, 6.286, 8.011], [-2.537, 3.842, 8.007], [-0.001, 3.851, 8.026], [0.04, 1.191, 8.082], [-1.271, 5.847, 8.781], [-1.282, 4.216, 8.776], [-1.254, 0.823, 8.83], [1.256, 4.228, 8.885], [-3.726, 3.573, 8.905], [-1.38, 3.747, 10.093], [-1.282, 6.21, 10.118], [-1.371, 1.313, 10.154], [1.209, 3.94, 10.269], [-3.81, 4.07, 10.34], [-2.811, 2.559, 10.474], [-2.343, 5.154, 11.389], [-0.21, 2.67, 11.495], [1.024, 5.178, 11.699], [-2.316, 2.204, 13.424], [0.27, 0.786, 13.588], [-0.901, 4.612, 13.663], [1.514, 3.298, 13.74], [-0.385, 2.711, 15.737], [-1.58, 6.523, 15.698], [0.914, 5.245, 15.601], [-2.876, 3.994, 15.707], [-0.978, 4.608, 17.756], [0.279, 0.832, 17.772], [1.537, 3.352, 17.764], [-2.242, 2.093, 17.765], [-0.34, 2.716, 19.802], [-1.62, 6.481, 19.762], [0.899, 5.22, 19.865], [-2.864, 3.983, 19.937]]}}], "notes_on_the_results": {"notes": ["the search could add or remove atoms at the chemical potentials given, as if from a reservoir, and the interface energy includes what that gained; had the two crystals been their only source, with pure elements left over, the same cells would give −4.05 J/m², or less if those elements reacted in turn"]}, "run_times": ["structure search with the learned potential PET-MAD (137 atoms): 792 s on 16 vCPUs (Intel Xeon).", "r²SCAN relaxation in our DFT code (137 atoms): 121 s on 16 vCPUs (AMD EPYC).", "r²SCAN single point in our DFT code (137 atoms): 302 s on 16 vCPUs (AMD EPYC)."]}